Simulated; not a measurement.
{"formula": "C26H26S2", "space_group": "P-1", "property": "orbital make-up of the electronic states", "method": {"name": "r²SCAN+rVV10, with Löwdin's projections of the states", "program": "our DFT code", "known_error": "In our tests on 61 crystals, our DFT code and VASP agreed within 0.05 eV on a centre and 1 point on a share nine times in ten, but another choice of orbitals often changes a share by 10 to 60% of itself, and typically moves a centre by 0.1 eV, or by 0.3 for an early metal's d and 0.7 for a metal's p."}, "notes": ["Our DFT code projects the states on free atoms' orbitals, made orthogonal by Löwdin's method, and our own script averages over energy, so counts and shares are approximate.", "A shell's centre is the mean energy of the middle 80% of its filled states, over all its element's atoms, and its marks are the means around their 10% and 90% points. Its count includes its share of the bonds, so a formally empty shell has one too.", "Energies are from the valence-band top, and states are counted down to −12 eV, or −17 for C 2p and S 3p. A shell may have gaps between its marks, so its centre is a mean and needn't be a level. Weight in a distant band can pull a mark far out, and the centre too.", "The shares of the highest filled and the lowest empty state are means over any states that are degenerate with them. Those within 0.3 eV can differ, since a flatter band nearby can outweigh that state.", "The rest of the states lies in shells that aren't named, such as most elements' outer s, or in no orbital, as between the atoms.", "The remaining notes are on the crystal's structure and ground state.", "In a crystal of molecules, the gap in r²SCAN+rVV10 was typically 35 to 45% narrower than by G₀W₀ in our tests."], "values": {"filled_shells": {"C 2p": {"electrons_per_atom": 3.1, "centre_eV": null, "lower_mark_eV": null, "upper_mark_eV": -2.1}, "H 1s": {"electrons_per_atom": 0.7, "centre_eV": -5.8, "lower_mark_eV": -10.4, "upper_mark_eV": -3.3}, "S 3p": {"electrons_per_atom": 4.0, "centre_eV": -3.92, "lower_mark_eV": -8.2, "upper_mark_eV": -0.6}}, "shares_within_0.3_eV_of_the_valence_band_top_percent": {"C 2p": 70, "S 3p": 29, "H 1s": 1, "the rest": 1}, "shares_within_0.3_eV_of_the_conduction_band_bottom_percent": {"C 2p": 92, "S 3p": 2, "H 1s": 1, "the rest": 5}, "shares_of_the_highest_filled_state_percent": {"C 2p": 71, "S 3p": 28, "the rest": 1}, "shares_of_the_lowest_empty_state_percent": {"C 2p": 92, "S 3p": 2, "H 1s": 1, "the rest": 5}}, "structure": {"cell": {"a": 4.468, "b": 9.313, "c": 12.125, "alpha": 88.94, "beta": 80.04, "gamma": 78.37}, "sites": [["C", "2i", 0.005, 0.4248, 0.3985], ["C", "2i", 0.0604, 0.0507, 0.7967], ["C", "2i", 0.0188, 0.3221, 0.0599], ["C", "2i", 0.1355, 0.8009, 0.8889], ["C", "2i", 0.0903, 0.0759, 0.155], ["C", "2i", 0.1573, 0.8395, 0.2593], ["C", "2i", 0.1935, 0.4398, 0.5754], ["C", "2i", 0.1953, 0.3666, 0.4738], ["C", "2i", 0.2157, 0.8738, 0.3638], ["C", "2i", 0.3147, 0.7063, 0.2065], ["C", "2i", 0.408, 0.3568, 0.6403], ["C", "2i", 0.4317, 0.7767, 0.4127], ["C", "2i", 0.4715, 0.3911, 0.7443], ["H", "2i", 0.0082, 0.367, 0.3213], ["H", "2i", 0.1492, 0.5882, 0.9673], ["H", "2i", 0.138, 0.1042, 0.8631], ["H", "2i", 0.0961, 0.9768, 0.4052], ["H", "2i", 0.1327, 0.3681, 0.1199], ["H", "2i", 0.2454, 0.8452, 0.9512], ["H", "2i", 0.2681, 0.0061, 0.7358], ["H", "2i", 0.1908, 0.1199, 0.2203], ["H", "2i", 0.1961, 0.2831, -0.0132], ["H", "2i", 0.324, 0.7575, 0.8199], ["H", "2i", 0.2864, 0.0339, 0.0882], ["H", "2i", 0.2646, 0.6791, 0.1259], ["H", "2i", 0.3533, 0.4938, 0.7862], ["S", "2i", 0.4587, 0.1987, 0.4586]], "relaxed_in": "r²SCAN+rVV10", "starting_structure": "a measured one from the Crystallography Open Database"}, "ground_state": {"method": "r²SCAN+rVV10", "program": "our DFT code", "energy_above_hull_meV_per_atom": 93, "magnetic_order": "none"}, "notes_on_the_results": {"notes": ["Part of C 2p lies far down, among the s bands, which pull its lower mark down to −11.8 eV, and can pull its centre too, which comes out at −5.77 eV, so neither is given as a value."]}, "run_times": {"this_property": ["Our DFT code, r²SCAN+rVV10 single point with density of states (54 atoms, 54 k-points, 390-point k-mesh for the density of states): 3.6 min on 16 vCPUs (Intel Xeon)."]}}